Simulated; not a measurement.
{"material": "amorphous Zr₀.₉Hf₀.₁O₂ on 4H-SiC", "family": "amorphous insulators on GaN and silicon carbide", "design": {"channel": "4H-SiC", "host": "Zr", "guest": "Hf", "share": 0.1, "nitrogen": 0}, "what": "band alignment of amorphous Zr₀.₉Hf₀.₁O₂ on 4H-SiC(0001)", "method": "The line-up is the mean of 10 stacks in r²SCAN, and the insulator's edges are the median of 6 vibrating cells in dielectric-dependent PBE0. All were quenched with the learned potential PET-MAD. The channel's edges are HSE06's, with spin–orbit coupling. The code is our DFT code, but for the channel's lattice and spin–orbit shift and the permittivity, which are VASP's. The interfaces are abrupt, with no interlayer. A stack has a gap if r²SCAN gives it over 0.3 eV at its one k-point. The others are averaged in, and the barriers are unsound if they are the majority. The optical permittivity is from r²SCAN in VASP.", "check_against_measurements": {"summary": "Barriers for holes were compared with 18 photoemission values from three groups, mostly of simple oxides on GaN. A change of insulator within one group's values was 0.63 eV off, against 1.03 eV for predicting no change, but among the metal oxides alone it was hardly better than predicting no change. Barriers for electrons failed the same check (1.6 eV off, no better than no change), and oxynitrides, the interface's own dipole and the other properties are unchecked.", "properties": {"barrier for holes": {"bar": "missed, with an error in a change of 0.63 eV, where 0.5 was allowed and predicting no change gives 1.03", "least_change_taken_as_resolved": "0.65 eV"}}, "failed": {"barrier for electrons": "an error in a change of 1.63 eV, against a bar of 0.50 and 1.60 for predicting no change"}}, "known_limit": "Against 12 measured cases on GaN and SiC, ten of this method's conduction edges were within about 0.8 eV, as often high as low. MgO's was about 3 eV too low, and that of an oxide of Al and Ti 1.5 eV too high. So a change in the barrier for electrons between insulators was no better than predicting none.", "caveats": ["By our own rule, a cell is partly crystallised if its cations' strongest Bragg peak is over half a perfect crystal's. Glassy ones have 0.15 to 0.4 of it, and some lie between.", "The hybrid's gaps of these glasses can miss those of real films by about 2 eV either way. Silica's is 9.9 eV against a measured 8.9 (Afanas'ev and Stesmans, 2000), and MgO's barriers on GaN are 2.3 eV for holes and 0.1 for electrons, against a measured 1.2 and 2.8 (Supardan and colleagues, 2019)."], "percent_of_stacks_with_a_gap": 100.0, "channel_gap_ev": 3.137, "values": {"electron_barrier_ev": 0.407, "hole_barrier_ev": 2.033, "insulator_gap_ev": 5.576, "density_g_cm3": 5.627, "optical_permittivity": 4.476}, "standard_errors_of_sampling": {"electron_barrier_ev": 0.116, "hole_barrier_ev": 0.057, "insulator_gap_ev": 0.116, "density_g_cm3": 0.058, "optical_permittivity": 0.028}, "partly_crystallised_but_counted_with_the_rest": {"stacks": "0 of 10", "cells_of_the_glass": "1 of 6"}, "definitions": "The barrier for holes is the channel's valence edge less the insulator's, and that for electrons is the insulator's conduction edge less the channel's. By our own rule, the glass's valence edge passes over one filled level for every 20 anions, which in oxides usually puts it 0.2 to 0.7 eV under the highest, and with nitrogen can put it further. Its conduction edge passes over up to as many empty levels that are spread over fewer than ten atoms.", "run_times": ["r²SCAN and HSE06 on the channel's crystal in our DFT code (8 atoms): 8 s on 16 vCPUs (Intel Xeon).", "melt, quench and vibrations of the glass with PET-MAD, 6 runs (99 atoms): 2,124 to 2,845 s each on 4 vCPUs (AMD EPYC).", "r²SCAN relaxation of the glass in our DFT code, 6 runs (99 atoms): 138 to 307 s each on 16 vCPUs (AMD EPYC).", "levels of the glass in our DFT code, once with HSE06 and twice with dielectric-dependent PBE0, 6 runs (99 atoms): 221 to 571 s each on 16 vCPUs (AMD EPYC, Intel Xeon).", "melt and quench of the insulator on the channel with PET-MAD, 10 runs (273 atoms): 1,238 to 2,720 s each on 16 vCPUs (AMD EPYC).", "r²SCAN relaxation of the stack in our DFT code, 10 runs (369 atoms): 180 to 491 s each on 16 vCPUs (AMD EPYC)."]}